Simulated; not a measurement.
{"formula": "Sc2RuIr", "space_group": "Fm-3m", "property": "relaxed structure and formation energy", "method": {"name": "r²SCAN", "program": "our DFT code", "known_error": "On alloys and other crystals with few anions or none in our tests, it missed measured formation enthalpies by 0.05 eV per atom and volumes by 1.5% on average. Its competing phases and elements may have used any of our builds. Put on one zero, their energies agreed within 0.13 meV per atom in nine of ten, but about one magnetic run in fifty ended in another state."}, "notes": ["A learned potential took the relaxation's first steps, and DFT finished it. No distortion of lower symmetry was looked for, except any that an order of spins or orbitals brings, so the crystal may be unstable against one.", "The values with spin–orbit coupling rest on a further run, with no atom moved. All the others leave it out. In our tests on six compounds, our DFT code and VASP differed by 0.01 eV per atom on average in the coupling's effect on the formation energy.", "The hull is built from a list of measured and predicted phases of these elements, in the same method. Most of those were relaxed by a learned potential and then loosely by DFT, which in a few left the potential's cell as it was.", "In our tests the cohesive energies of 22 transition metals missed by 0.4 eV per atom on average, and a compound carries its elements' errors in proportion.", "The states at the Fermi level are averaged over about 0.1 eV.", "The formation energy is relative to hcp Sc (ferromagnetic in r²SCAN, unlike the real metal; the moments lower that metal by about 40 meV per Sc atom), hcp Ru and fcc Ir.", "Our list of phases has no other structure of this formula, so none was compared.", "The relaxed crystal is itself among the listed phases, one from the Materials Project."], "structure": {"cell": {"a": 6.399}, "sites": [["Sc", "8c", 0.25, 0.25, 0.25], ["Ru", "4a", 0, 0, 0], ["Ir", "4b", 0.5, 0.5, 0.5]], "relaxed_in": "r²SCAN", "before_relaxation": {"source": "a calculated one from the Materials Project", "space_group": "Fm-3m", "cell": {"a": 6.412}, "sites": [["Sc", "8c", 0.25, 0.25, 0.25], ["Ru", "4a", 0, 0, 0], ["Ir", "4b", 0.5, 0.5, 0.5]]}}, "values": {"formation_energy_eV_per_atom": -0.895, "energy_above_hull_meV_per_atom": 0, "cohesive_energy_eV_per_atom": 6.26, "band_gap_eV": 0.0, "states_at_fermi_level_per_eV_per_atom": 0.46, "unenhanced_sommerfeld_coefficient_mJ_per_K2_per_mol_of_atoms": 1.09, "density_g_per_cm3": 9.71, "volume_Å3_per_atom": 16.38, "magnetic_order": "none", "formation_energy_with_spin_orbit_eV_per_atom": -0.885, "band_gap_with_spin_orbit_eV": 0.0, "states_at_fermi_level_with_spin_orbit_per_eV_per_atom": 0.49, "dimensions_of_bonding": 3, "is_polar": false, "nearest_neighbours_Å": {"Sc–Ir": 2.77, "Sc–Ru": 2.77}, "neighbours": {"Sc": "4 Ru at 2.77 Å, 4 Ir at 2.77 Å and 6 Sc at 3.20 Å", "Ru": "8 Sc at 2.77 Å and 6 Ir at 3.20 Å", "Ir": "8 Sc at 2.77 Å and 6 Ru at 3.20 Å"}, "lowest_mixture_of_other_formulas": [{"formula": "Sc3RuIr2", "space_group": "P-3m1", "share_of_atoms": 0.5, "formation_energy_eV_per_atom": -0.985, "structure_is_from": "Alexandria"}, {"formula": "Sc3Ru2Ir", "space_group": "P-3m1", "share_of_atoms": 0.5, "formation_energy_eV_per_atom": -0.784, "structure_is_by_analogy": true}], "energy_above_that_mixture_meV_per_atom": -11}, "notes_on_the_results": {"notes": ["No lower state came from starting with parallel or opposed spins."]}, "run_times": {"relaxation_and_ground_state": ["The learned potential PET-MAD, first guess at the structure, which DFT may not use (4 atoms): 8 s on 4 vCPUs (AMD EPYC).", "Our DFT code, r²SCAN single point, 7 runs: from 4 s (4 atoms, 8×8×8 k-mesh, spin-polarised, light settings) to 25 s (8 atoms, 256 k-points, spin-polarised, light settings) on 4 vCPUs, summing to 66 s.", "Our DFT code, r²SCAN relaxation, 2 runs (4 atoms, 4 steps): 4 s (8×8×8 k-mesh) and 12 s (15×15×15 k-mesh) on 4 vCPUs.", "Our DFT code, r²SCAN single point with band energies (4 atoms, 9×9×9 k-mesh, bands at 132 k-points): 3 s on 4 vCPUs (AMD EPYC 9R45).", "Our DFT code, r²SCAN single point with density of states (4 atoms, 13×13×13 k-mesh): 4 s on 4 vCPUs (Intel Xeon 6975P-C).", "Our DFT code, r²SCAN+SOC single point with density of states (4 atoms, 13×13×13 k-mesh): 27 s on 4 vCPUs (Intel Xeon Platinum 8259CL).", "Together these used 8.3 vCPU-minutes."]}}